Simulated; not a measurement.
{"formula": "Fe4Pt5", "space_group": "I4/mmm", "property": "relaxed structure and formation energy", "method": {"name": "r²SCAN", "program": "our DFT code", "known_error": "On magnetic metals in our tests, it missed measured formation enthalpies by 0.08 eV per atom and volumes by 2% on average. Its competing phases and elements may have used one too. Put on one zero, their energies agreed within 0.13 meV per atom in nine of ten, but about one magnetic run in fifty ended in another state."}, "notes": ["A learned potential took the relaxation's first steps, and DFT finished it. No distortion of lower symmetry was looked for, except any that an order of spins or orbitals brings, so the crystal may be unstable against one.", "The values with spin–orbit coupling rest on a further run, with no atom moved and the spins started along c. All the others leave it out. In our tests on six compounds, our DFT code and VASP differed by 0.01 eV per atom on average in the coupling's effect on the formation energy.", "The hull is built from a list of measured and predicted phases of these elements, in the same method. Most of those were relaxed by a learned potential and then loosely by DFT, which in a few left the potential's cell as it was.", "In our tests the cohesive energies of 22 transition metals missed by 0.4 eV per atom on average, and a compound carries its elements' errors in proportion.", "The states at the Fermi level are averaged over about 0.1 eV.", "A label such as Pt1 counts that element's sites, in the structure's order.", "The formation energy is relative to ferromagnetic bcc Fe and fcc Pt.", "Our list of phases has no other structure of this formula, so none was compared.", "r²SCAN puts the magnetic metals Cr, Fe and Co too low in energy beside many of their compounds, so one that has been made can seem unstable, most of all where that element is among its competing phases. In our tests, the formation energies of CoSb, Co₂P, Zr₂Co, HfCo₂, FeGe, FeSi and Cr₃Si lay about 0.1 to 0.2 eV per atom above measured ones, but those of Pt's alloys with Cr or Fe (CrPt₃, FePt, FePt₃ and Fe₃Pt) lay about as far below.", "r²SCAN can give a metal moments that are too large, or that the real one lacks, and can choose the wrong order."], "caution": "Some of these results are doubtful; see the notes after them.", "structure": {"cell": {"a": 8.023, "c": 3.973}, "sites": [["Fe", "8i", 0.3349, 0, 0], ["Pt", "2a", 0, 0, 0], ["Pt", "8h", 0.3295, 0.3295, 0]], "relaxed_in": "r²SCAN", "before_relaxation": {"source": "a calculated one from the Alexandria database", "space_group": "I4/mmm", "cell": {"a": 8.156, "c": 3.858}, "sites": [["Fe", "8i", 0.3395, 0, 0], ["Pt", "2a", 0, 0, 0], ["Pt", "8h", 0.3302, 0.3302, 0]]}}, "values": {"formation_energy_eV_per_atom": -0.249, "energy_above_hull_meV_per_atom": 82, "cohesive_energy_eV_per_atom": 5.48, "band_gap_eV": 0.0, "states_at_fermi_level_per_eV_per_atom": 0.77, "unenhanced_sommerfeld_coefficient_mJ_per_K2_per_mol_of_atoms": 1.82, "density_g_per_cm3": 15.57, "volume_Å3_per_atom": 14.21, "magnetic_order": "ferromagnetic", "kind_of_order_is_decided_in_this_method": false, "net_moment_μB_per_formula_unit": 14.94, "formation_energy_with_spin_orbit_eV_per_atom": -0.234, "band_gap_with_spin_orbit_eV": 0.0, "states_at_fermi_level_with_spin_orbit_per_eV_per_atom": 0.75, "dimensions_of_bonding": 3, "is_polar": false, "nearest_neighbours_Å": {"Fe–Pt": 2.64}, "neighbours": {"Fe": "7 Pt (2 at 2.64, 1 at 2.69 and 4 at 2.75 Å) and 5 Fe (1 at 2.65 and 4 at 2.73 Å) [cuboctahedron]", "Pt1": "4 Fe at 2.69 Å and 8 Pt at 2.77 Å [cuboctahedron]", "Pt2": "6 Fe (2 at 2.64 and 4 at 2.75 Å) and 6 Pt (2 at 2.68, 2 at 2.74 and 2 at 2.77 Å) [cuboctahedron]"}, "lowest_mixture_of_other_formulas": [{"formula": "FePt", "space_group": "P4/mmm", "share_of_atoms": 0.778, "formation_energy_eV_per_atom": -0.341, "structure_is_from": "the Materials Project"}, {"formula": "FePt3", "space_group": "Pm-3m", "share_of_atoms": 0.222, "formation_energy_eV_per_atom": -0.297, "structure_is_from": "the Materials Project"}], "energy_above_that_mixture_meV_per_atom": 82}, "notes_on_the_results": {"notes": ["The magnetic order is undecided, since the lowest states are too close to rank with confidence."]}, "run_times": {"relaxation_and_ground_state": ["The learned potential PET-OMat, first guess at the structure, which DFT may not use (9 atoms): 10 s on 4 vCPUs (AMD EPYC).", "Our DFT code, r²SCAN single point, 14 runs: from 7 s (9 atoms, 360 k-points, light settings) to 3.7 min (18 atoms, 324 k-points, spin-polarised) on 4 vCPUs, summing to 12 min.", "Our DFT code, r²SCAN single point, 4 runs (18 atoms, 180 k-points, spin-polarised, light settings): 8 to 44 s each on 16 vCPUs, summing to 1.7 min.", "Our DFT code, r²SCAN relaxation, 4 runs (spin-polarised): from 18 s (9 atoms, 320 k-points, 6 steps) to 3.7 min (18 atoms, 180 k-points, 11 steps) on 4 vCPUs, summing to 5.6 min.", "Our DFT code, r²SCAN relaxation (18 atoms, 324 k-points, spin-polarised, 5 steps): 51 s on 16 vCPUs (Intel Xeon).", "Our DFT code, r²SCAN single point (9 atoms, 360 k-points, spin-polarised, light settings): 49 s on 4 vCPUs (Intel Xeon Platinum 8259CL).", "Our DFT code, r²SCAN single point with band energies (9 atoms, 648 k-points, bands at 159 k-points, spin-polarised): 54 s on 4 vCPUs (Intel Xeon 6975P-C).", "Our DFT code, r²SCAN single point with density of states (9 atoms, 192 k-points, 1,536-point k-mesh for the density of states, spin-polarised): 34 s on 4 vCPUs (Intel Xeon Platinum 8488C).", "Our DFT code, r²SCAN+SOC single point with density of states (9 atoms, 192 k-points, 1,536-point k-mesh for the density of states): 14 s on one H100 GPU.", "Together these used 2.0 vCPU-hours and 14 s of an H100."]}}